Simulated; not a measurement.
{"formula": "RbKLi2Te2", "space_group": "P4mm", "property": "spin–orbit splittings at the band edges", "method": {"name": "r²SCAN with spin–orbit coupling", "program": "dft", "known_error": "In our tests on 11 semiconductors with no atom heavier than tellurium, r²SCAN's split-off energies were typically 5% under the measured ones (in Carrier and Wei, arXiv:cond-mat/0403409), while its gaps are usually too narrow, and its spin splittings have had only one test against measurement (Sakano et al., arXiv:1205.3005)."}, "notes": ["The bands, and so the gap, were made self-consistent with spin–orbit coupling, with no atom moved.", "The remaining notes are on the crystal's structure and ground state.", "The gap in r²SCAN+rVV10 is typically 20 to 30% too narrow, by our tests.", "With spin–orbit coupling a gap in r²SCAN+rVV10 is usually too narrow, so it needn't be nearer the real one than the gap without."], "values": {"r²SCAN_gap_without_the_coupling_eV": 3.02, "r²SCAN_gap_with_the_coupling_eV": 2.77, "valence_top_at": "Z", "conduction_bottom_at": "Γ", "valence_spin_splitting_meV": 0, "valence_spin_splitting_coefficient_α_eV_Å": "under 0.05", "conduction_spin_splitting_meV": 0, "conduction_spin_splitting_coefficient_α_eV_Å": "under 0.05"}, "structure": {"cell": {"a": 4.867, "c": 7.782}, "sites": [["Rb", "1a", 0, 0, 0], ["K", "1b", 0.5, 0.5, 0.3293], ["Li", "2c", 0.5, 0, 0.6598], ["Te", "1a", 0, 0, 0.4655], ["Te", "1b", 0.5, 0.5, 0.8525]], "relaxed_in": "r²SCAN+rVV10", "starting_structure": "a calculated one from the Open Quantum Materials Database"}, "ground_state": {"method": "r²SCAN+rVV10", "program": "dft", "energy_above_hull_meV_per_atom": 4, "magnetic_order": "none"}, "notes_on_the_results": {"notes": ["Without the coupling, neither edge is a threefold level that lies clear of the other bands, so no split-off energy is given.", "Spins at the valence edge: the band's two branches lie within 1 meV of each other. Near Z they have no splitting that is linear in k, or one with a coefficient under 0.05 eV Å.", "Spins at the conduction edge: the band's two branches lie within 1 meV of each other. Near Γ they have no splitting that is linear in k, or one with a coefficient under 0.05 eV Å. The fit gives about 0.021, which is too small to be resolved here."]}, "run_times": {"this_property": ["r²SCAN single point, 2 runs (6 atoms): 4 s (75 k-points) and 6 s (192 k-points) on 4 vCPUs (Intel Xeon).", "r²SCAN single point with band energies, 2 runs (6 atoms, 75 k-points): 6 s (bands at 11 k-points) and 10 s (bands at 59 k-points) on 4 vCPUs.", "r²SCAN+SOC single point with band energies (6 atoms, 75 k-points, with a search for the band edges over many further k-points): 12 s on 16 vCPUs (Intel Xeon).", "Together these used 4.9 vCPU-minutes."]}}